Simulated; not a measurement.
{"series": "Capture at the (+1/0) level of O_i in β-Si₃N₄, alone and with a neighbouring defect", "what_changes": "the neighbour", "about": "These values are gathered from the members' own records, and the series may have further members that aren't given here. A pair of members is compared in the methods that have both. The methods disagree on it if two put it in opposite orders, each by more than any stated margin, and it's otherwise too close to tell if one is within that margin. Signs are counted likewise. A percentage is null where the mean size is within the margin. Agreement between methods doesn't show that they're right.", "quantities": [{"quantity": "the level above the valence band, in eV", "methods_and_checks": ["DFT, in supercells of 120 to 224 sites, with the screened hybrid HSE06, r²SCAN with 1/ε∞ of exact exchange (DD-r²SCAN), the middle-range hybrid HISS and plain r²SCAN. Each has its own band edges and its own curves, along the line between the two charges' minima. A small v is a vacancy. HSE06's levels passed their lab check, missing 55 measured ones, mostly in Si, Ge and GaN, by 0.13 eV on average (10% of the gap), while HISS's and r²SCAN's failed it. HSE06's differences within a host missed by 0.14 eV, nearly their own mean size, its only three in oxides were about 0.4 eV too shallow, and no gate oxide or silicon nitride was checked."], "members": [{"member": "v_Si–O_i", "note": "+1 is never the stable charge. Its own record has further notes. It's outside the gap in r²SCAN. The search for starts, in HSE06 or r²SCAN, met a state well under its own lowest v_Si–O_i(+1), at this charge or another, in which the host had rearranged further or another defect had formed. That state wasn't taken as a start. The search for starts, in HSE06 or r²SCAN, met a state well under its own lowest v_Si–O_i(0), at this charge or another, in which the host had rearranged further or another defect had formed. That state wasn't taken as a start.", "HSE06": 0.28, "DD-r²SCAN": 0.84}, {"member": "H_i–O_i", "note": "0 is never the stable charge. Its own record has further notes.", "HSE06": 1.25, "r²SCAN": 0.35}, {"member": "B_Si–O_i", "note": "Its own record has further notes. The search for starts, in HSE06 or r²SCAN, met a state well under its own lowest B_Si–O_i(+1), at this charge or another, in which the host had rearranged further or another defect had formed. That state wasn't taken as a start. The search for starts, in HSE06 or r²SCAN, met a state well under its own lowest B_Si–O_i(0), at this charge or another, in which the host had rearranged further or another defect had formed. That state wasn't taken as a start.", "HSE06": 0.37, "DD-r²SCAN": 0.7, "HISS": 0.56, "r²SCAN": 0.01}, {"member": "Al_Si–O_i", "HSE06": 0.06, "DD-r²SCAN": 0.61}]}, {"quantity": "the mean of the two charges' relaxation energies, in eV", "methods_and_checks": ["DFT, in supercells of 120 to 224 sites, with the screened hybrid HSE06, r²SCAN with 1/ε∞ of exact exchange (DD-r²SCAN), the middle-range hybrid HISS and plain r²SCAN. Each has its own band edges and its own curves, along the line between the two charges' minima. A small v is a vacancy. These missed their lab check: 20 in HSE06, mostly in GaN, were too large by 0.17 eV on average (53% of their mean), as an offset and not a factor, though changes within a host were good to 28%."], "members": [{"member": "v_Si–O_i", "note": "+1 is never the stable charge. Its own record has further notes. HSE06's and r²SCAN's rest on an extended curve. In HSE06 and r²SCAN v_Si–O_i(0) changes its electronic state on the way to the conduction band, probably as its remaining hole hops to the carrier's atom.", "HSE06": 0.78, "DD-r²SCAN": 0.9, "HISS": 0.95}, {"member": "H_i–O_i", "note": "0 is never the stable charge. Its own record has further notes. HSE06's rests on an extended curve. In r²SCAN the relaxation energy of H_i–O_i(+1) is from a calculated point that the curves leave out, where the carrier has partly spread.", "HSE06": 3.23}, {"member": "B_Si–O_i", "note": "Its own record has further notes. In r²SCAN the relaxation energy of B_Si–O_i(+1) is from a calculated point that the curves leave out, where the carrier has partly spread.", "HSE06": 0.92, "DD-r²SCAN": 0.99, "HISS": 1.12}, {"member": "Al_Si–O_i", "note": "HSE06's and DD-r²SCAN's rest on an extended curve.", "HSE06": 0.75, "DD-r²SCAN": 0.9}]}, {"quantity": "the classical barrier to capturing a hole, in eV, where the level is in the gap and the curves give one under 2.5", "methods_and_checks": ["DFT, in supercells of 120 to 224 sites, with the screened hybrid HSE06, r²SCAN with 1/ε∞ of exact exchange (DD-r²SCAN), the middle-range hybrid HISS and plain r²SCAN. Each has its own band edges and its own curves, along the line between the two charges' minima. A small v is a vacancy. These missed their lab check: half of 16 in HSE06 were 0.12 to 2.3 eV where the measured activation energy is under 0.09, so a high one doesn't show that the real capture is slow."], "members": [{"member": "v_Si–O_i", "note": "+1 is never the stable charge. Its own record has further notes.", "HSE06": 0.07, "DD-r²SCAN": 0.0, "HISS": 0.02}, {"member": "H_i–O_i", "note": "0 is never the stable charge. Its own record has further notes. r²SCAN's rests on an extended curve.", "HSE06": 0.48}, {"member": "B_Si–O_i", "note": "Its own record has further notes.", "HSE06": 0.1, "DD-r²SCAN": 0.03, "HISS": 0.08, "r²SCAN": 0.22}, {"member": "Al_Si–O_i", "note": "HSE06's and DD-r²SCAN's rest on an extended curve.", "DD-r²SCAN": 0.01}]}]}